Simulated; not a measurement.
{"formula": "TiSn4O10", "space_group": "P-1", "property": "relaxed structure and formation energy", "method": {"name": "r²SCAN", "program": "dft", "known_error": "On oxides and halides in our tests, it missed measured formation enthalpies by 0.07 eV per atom and volumes by 1% on average. Its competing phases and elements may have used any of our builds. Put on one zero, their energies agreed within 0.13 meV per atom in nine of ten, but about one magnetic run in fifty ended in another state."}, "notes": ["A learned potential took the relaxation's first steps, and DFT finished it. No distortion of lower symmetry was looked for, except any that an order of spins or orbitals brings, so the crystal may be unstable against one.", "The values with spin–orbit coupling rest on a further run, with no atom moved. All the others leave it out.", "The hull is built from a list of measured and predicted phases of these elements, in the same method. Most of those were relaxed by a learned potential and then loosely by DFT, which in a few left the potential's cell as it was.", "In our tests the cohesive energies of 22 transition metals missed by 0.4 eV per atom on average, and a compound carries its elements' errors in proportion.", "A label such as Sn1 counts that element's sites, in the structure's order.", "The formation energy is relative to ω-Ti (lower in r²SCAN than its usual form), grey Sn and O₂ molecules.", "Our list of phases has no other structure of this formula, so none was compared.", "The relaxed crystal is itself among the listed phases, one from the Materials Project.", "The gap in r²SCAN is typically 20 to 30% too narrow, by our tests."], "structure": {"cell": {"a": 4.732, "b": 5.679, "c": 13.373, "alpha": 78.88, "beta": 89.95, "gamma": 89.94}, "sites": [["Ti", "2i", 0, 0.3982, 0.8014], ["Sn", "1a", 0, 0, 0], ["Sn", "1e", 0.5, 0.5, 0], ["Sn", "2i", 0, 0.7963, 0.6016], ["Sn", "2i", 0.4977, 0.3003, 0.6025], ["Sn", "2i", 0.4998, 0.1015, 0.1995], ["O", "2i", 0.1895, 0.3236, 0.9343], ["O", "2i", 0.1914, 0.5253, 0.3325], ["O", "2i", 0.1911, 0.7026, 0.7435], ["O", "2i", 0.1907, 0.9063, 0.142], ["O", "2i", 0.1909, 0.1184, 0.5399], ["O", "2i", 0.2937, 0.2161, 0.7413], ["O", "2i", 0.2939, 0.4177, 0.1385], ["O", "2i", 0.3067, 0.6175, 0.5387], ["O", "2i", 0.3121, 0.0229, 0.3395], ["O", "2i", 0.3115, 0.8219, 0.9409]], "relaxed_in": "r²SCAN", "before_relaxation": {"source": "a calculated one from the Materials Project", "space_group": "P-1", "cell": {"a": 4.797, "b": 5.761, "c": 13.554, "alpha": 78.66, "beta": 89.96, "gamma": 89.93}, "sites": [["Ti", "2i", 0.0005, 0.3987, 0.8015], ["Sn", "1a", 0, 0, 0], ["Sn", "1e", 0.5, 0.5, 0], ["Sn", "2i", 0.0004, 0.7965, 0.6016], ["Sn", "2i", 0.4983, 0.3008, 0.6027], ["Sn", "2i", 0.4998, 0.1008, 0.1995], ["O", "2i", 0.1895, 0.3234, 0.9336], ["O", "2i", 0.1899, 0.5249, 0.3317], ["O", "2i", 0.1903, 0.7013, 0.7438], ["O", "2i", 0.1899, 0.9039, 0.1422], ["O", "2i", 0.193, 0.117, 0.5394], ["O", "2i", 0.2939, 0.2163, 0.7412], ["O", "2i", 0.2945, 0.417, 0.1384], ["O", "2i", 0.3062, 0.6167, 0.5384], ["O", "2i", 0.3101, 0.0213, 0.3389], ["O", "2i", 0.3104, 0.8213, 0.9407]]}}, "values": {"formation_energy_eV_per_atom": -2.139, "energy_above_hull_meV_per_atom": 21, "cohesive_energy_eV_per_atom": 5.21, "band_gap_eV": 2.61, "gap_is_direct": false, "least_direct_gap_eV": 2.63, "density_g_per_cm3": 6.43, "volume_Å3_per_atom": 11.75, "magnetic_order": "none", "formation_energy_with_spin_orbit_eV_per_atom": -2.133, "band_gap_with_spin_orbit_eV": 2.61, "least_direct_gap_with_spin_orbit_eV": 2.63, "dimensions_of_bonding": 3, "is_polar": false, "nearest_neighbours_Å": {"Ti–O": 1.96, "Sn–O": 2.03}, "neighbours": {"Ti": "6 O at 1.96 to 2.00 Å [TiO₆ octahedron, angles 80 to 100°]", "Sn1, Sn2, Sn3, Sn4 and Sn5": "6 O at 2.03 to 2.08 Å [SnO₆ octahedron, angles 76 to 104°]", "O1, O2, O3, O4, O6 and O7": "1 Ti at 1.96 to 2.00 Å and 2 Sn at 2.06 to 2.08 Å", "O5, O8, O9 and O10": "3 Sn at 2.03 to 2.07 Å"}, "shortest_distances_of_other_pairs_Å": {"Ti–Sn": 3.14, "Sn–Sn": 3.14}, "lowest_mixture_of_other_formulas": [{"formula": "SnO2", "space_group": "P4_2/mnm", "share_of_atoms": 0.8, "formation_energy_eV_per_atom": -1.869, "structure_is_from": "the Materials Project"}, {"formula": "TiO2", "space_group": "I4_1/amd", "share_of_atoms": 0.2, "formation_energy_eV_per_atom": -3.326, "structure_is_from": "the Materials Project"}], "energy_above_that_mixture_meV_per_atom": 21}, "notes_on_the_results": {"notes": ["Through its 6 O, Ti shares edges with 2 Sn, and corners with 8 Sn. Through its 6 O, each Sn shares edges with 0 to 2 Ti and 0 to 2 Sn, and corners with 0 to 4 Ti and 4 to 8 Sn (Sn–O–Sn 126 to 130°).", "The TiO₂ in the mixture lies 14 meV per atom below its usual form, which is in space group P4_2/mnm (COD 9001681).", "No moments survive from a start with parallel spins.", "The band gap is indirect, from Γ to the zone-boundary point k = (0.5, 0.5, 0). The least direct gap lies at Γ. Here k is in the reciprocal axes of the conventional cell."]}, "run_times": {"relaxation_and_ground_state": ["The learned potential PET-MAD, first guess at the structure, which DFT may not use (30 atoms): 18 s on 4 vCPUs (AMD EPYC).", "r²SCAN single point, 2 runs (30 atoms): 12 s (18 k-points) and 21 s (32 k-points, spin-polarised) on 4 vCPUs (AMD EPYC).", "r²SCAN single point (30 atoms, 112 k-points): 3 s on one H100 GPU.", "r²SCAN relaxation (30 atoms, 32 k-points, 5 steps): 9 s on 16 vCPUs (AMD EPYC).", "r²SCAN single point with band energies, 3 runs (30 atoms, 32 k-points): from 13 s (bands at 17 k-points) to 33 s (bands at 139 k-points) on 16 vCPUs (AMD EPYC), summing to 60 s.", "r²SCAN+SOC single point with band energies (30 atoms, 18 k-points, bands at 12 k-points): 26 s on 16 vCPUs (AMD EPYC).", "Together these used 29 vCPU-minutes and 3 s of an H100."]}}